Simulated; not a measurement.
{"formula": "Sr2PtAs2", "space_group": "C2/m", "property": "optical response and colour of a metal", "method": {"name": "r²SCAN+rVV10", "program": "dft", "known_error": "In our tests on 21 metals, its reflectance near 633 nm missed the measured one by 4 percentage points in the median, but by 19 to 28 in copper, TiN and AuAl₂, and in an earlier test by 38 in VN."}, "notes": ["The spectrum is that of independent particles, without local fields or spin–orbit coupling. The free electrons' damping isn't calculated, but taken as 0.1 eV. The transitions between bands are smeared by 0.1 eV, and their lifetimes, which would smooth peaks and dips, are left out.", "A reflectance is a flat surface's at normal incidence, and the colour is that of its mirror reflection in daylight. They and ε are means over polarisations. The film is free-standing and has that mean ε, and the sunlight is AM1.5G. The sphere is far smaller than the wavelength, and a value for a range is a mean over photon energy. The dip is the lowest clear local minimum from 390 to 750 nm, and its place is only rough.", "The lowest plasmon is taken as the first energy at which ε₁ rises through zero with an ε₂ under 2, or under 5 if that zero is sharp. The strongest peak of energy loss can lie far higher. Over 8 eV ε₁ often grazes zero, so the plasmon can be many eV wide, and another zero could have counted. Its energy hasn't been tested against measurement."], "values": {"unscreened_plasma_energy_of_free_electrons_eV": 2.6, "least_unscreened_plasma_energy_over_polarisations_eV": 0.81, "polarisation_of_plasmon_and_onset": "in the direction in which the crystal conducts best", "lowest_plasmon_eV": 13.53, "interband_onset_eV": null, "reflectance_percent": {"450 nm": 38, "550 nm": 34, "633 nm": 35, "650 nm": 34}, "permittivity_at_633_nm": {"ε1": 6.0, "ε2": 10}, "dip_in_reflectance": {"wavelength_nm": 690, "reflectance_percent": 33}, "interband_ε2": {"0.5 eV": 9.5, "0.75 eV": 12, "1 eV": 8.6, "1.25 eV": 8.4, "1.5 eV": 14, "2 eV": 11, "3 eV": 8.7, "5 eV": 6.3}, "colour_CIELAB": {"L*": 66, "a*": 2, "b*": -3, "C*": 4}, "sunlight_absorbed_by_an_opaque_piece_percent": 60, "daylight_through_a_10_nm_film_percent": 42, "width_of_hyperbolic_range_eV": 0.43, "absorption_of_a_small_sphere_in_water_um2_per_um3": {"400 to 700 nm": 15, "700 to 1350 nm": 7.6}, "mean_interband_ε2_from_800_to_2500_nm": 11}, "structure": {"cell": {"a": 11.553, "b": 4.211, "c": 11.179, "beta": 110.49}, "sites": [["Sr", "4i", 0.0831, 0, 0.3991], ["Sr", "4i", 0.3046, 0, 0.8574], ["Pt", "4i", 0.4265, 0, 0.1827], ["As", "4i", 0.0465, 0, 0.914], ["As", "4i", 0.3405, 0, 0.3571]], "relaxed_in": "r²SCAN+rVV10", "starting_structure": "a calculated one from the Alexandria database"}, "ground_state": {"method": "r²SCAN+rVV10", "program": "dft", "energy_above_hull_meV_per_atom": 44, "magnetic_order": "none"}, "notes_on_the_results": {"notes": ["The free electrons' plasma energy is 2.60 eV (4.1 along b, 1.8 at 8° from a and 0.8 nearly perpendicular to the ab plane). The plasmon is given for light polarised in the direction in which the crystal conducts best. That polarisation's ε₁ first rises through zero at 1.65 eV, but with an ε₂ of 5.5 that is too damped to count as a plasmon. The lowest zero that is sharp, or has little loss, is the plasmon at 13.53 eV.", "Up to 8 eV, the mean ε₂ of the transitions between bands has local peaks of 12 at 0.7 eV and 14 at 1.5 eV. For light polarised in the direction in which the crystal conducts best, the ε₂ of the transitions between bands is already over 1 at 0.3 eV, the lowest energy that is looked at, so no onset is given. A clear window, in which it stays under 1 just above the plasmon, is looked for only where the plasmon lies under 5 eV.", "At 633 nm, by axis, ε is 4.4 + 6.0i along b, 5.6 + 20i at 19° from c and 7.8 + 5.4i at 39° from a. Depending on the polarisation, the reflectance runs from 27 to 50%, a contrast of 23 points.", "Between 0.5 and 5 eV, a small sphere of it in water absorbs with its most prominent peak at 1.64 eV, where its cross-section for each volume is 12 μm² per μm³ and ε is −0.23 + 5.6i for the polarisation that absorbs most. By 5 eV that cross-section has risen further, to 48. The sphere's plasmon needs ε₁ near −3.5 and a small ε₂.", "From 0.3 eV, the lowest energy that is looked at, to 0.73 eV the crystal is hyperbolic: ε₁ is negative for one polarisation and positive for another, and in both larger in size than ε₂. The loss matters least at 0.44 eV, where ε is −74 + 27i along b and 24 + 14i along c. Its upper end is set by the negative ε₁, and just beyond it ε is −19 + 19i along b."]}, "run_times": {"this_property": ["r²SCAN+rVV10 single point with independent-particle optics (10 atoms, 240 k-points, 120-point k-mesh for the optics, 170 bands, k·p interpolation between the k-points): 50 s on 16 vCPUs (AMD EPYC)."]}}